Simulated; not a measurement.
{"what": "Modifying a surface, as before an etch: added Cl, on Ru(0001), with a quarter layer of O in hcp hollows (2×2)", "coverage": "12 Cl atoms in the cell, which is 11.9 per nm², or 3/4 for each (1×1) cell of the unreconstructed face", "series": "The coverage changes, through 4, 8, 12 and 16 in the cell.", "method": "Plane-wave PAW DFT in our DFT code, with a smooth cutoff centred on 570 eV, a shifted 3×3 mesh, a dipole correction, and Gaussian smearing of 0.2 eV, extrapolated to zero. Slabs and gases were relaxed in r²SCAN+rVV10. RPBE and rev-vdW-DF2 are single points on the r²SCAN+rVV10 structures and lattice, and of those only rev-vdW-DF2 has dispersion. The cell keeps the untreated lattice, so a modified layer can be strained. Energies have no zero-point, thermal or spin–orbit terms, and none is a barrier. Each slab's energy had a search for lower electronic states, spin-polarised ones included. Each gas is the lowest of a few shapes, in each functional's own lowest spin, which needn't be the measured ground state.", "starting_surface": "Ru₆₄O₄, over 100.8 Å². The slab was cut from the bulk crystal, with 4 atomic layers. The lowest 2 are held at the bulk's places.", "search": "Basin hopping with short anneals, on the learned potentials PET-MAD-XS and PET-MAD-S (1.6), which have no spin, tried 13,989 structures, with the added atoms on the surface, in its bonds and beneath it. From the lowest, 400 more were tried on another learned potential. The lowest structures with other added elements were also tried here, first on a learned potential. The surface's own atoms could move, but none was added or lost. A structure didn't count if a molecule had come off, if two like added atoms had bonded, if one lay among the held atoms, or if it stood over 6 Å above the starting top. DFT calculated 20 of them and relaxed 4, with PET-MAD-S choosing the optimiser's steps. DFT ranked them without spin, apart from the few that had a search for lower states, and then tried 18 of the others again with spin. The lowest in this cell needn't be the real surface's form, nor one that it can reach.", "known_errors": "This kind's check against measurements passed for structures, and missed for energies and levels. In r²SCAN+rVV10, 25 bond lengths of adatoms on metals, Si and Ge were off by a mean 1.3% (0.03 Å), and the commonest site was right in all 30 layers, though for I on Ni(100) the lowest structure was a rebuilt one, and not the measured overlayer. It overbound H, O, Cl and I on metals by a mean 12% of the bond to the free atom (0.41 eV in 14 cases, against a mark of 8%), and by 28% in the four with a halogen. On those 14, rev-vdW-DF2 erred by 12% and RPBE by 5%. They take the lowest calculated coverage, which can be below the measured one. In r²SCAN+rVV10, eight changes of a work function, ionisation energy or electron affinity were off by a mean 38% (0.51 eV, against a mark of 25%), and 11 of 12 measured signs were right. The largest error was 87% (2.6 eV), for O on diamond, where the search found a rebuilt layer that the real surface needn't have. Against nine measured enthalpies of reactions among main-group gases, the bare electronic energies were off by a mean 2% (0.16 eV) in r²SCAN+rVV10, 8% in RPBE, 5% in rev-vdW-DF2 and 2% in HSE06. Against four of tungsten's fluorides, which also lack spin–orbit coupling, r²SCAN+rVV10 overbound by a mean 7% (0.9 eV). Removal energies haven't been checked against measurements, and aren't etch rates. They can jump by several eV between coverages, with how well the hole heals. Of about 1,600 whose remaining atoms another calculation also reached, a fifth were over 10% lower with the rest in its lowest known form. RPBE's removal energies can be far below the others'. In one test each on Si, TiN and HfO₂, relaxing the slabs in RPBE at its own volume raised them by 1, 5 and 19% (up to 0.65 eV), which closed under a fifth of that difference. A second search, twice as hard and from another seed, ended over 0.05 eV a cell above or below the first in 3 of 78 plain overlayers, and in 33 of 76 rebuilt layers. Those 33 differed by a median 3% of the mean reaction energy (0.04 eV), and four by over 10%. On the same structures and one k-point, VASP differed from our DFT code by a mean 0.7% in both 173 reaction energies (0.01 eV) and 100 removal energies (0.03 eV). Lower structures can still have been missed. A rebuilt layer's shift of levels depends on the structure that its search ended in, which all the methods share. In 76 such layers a second search moved it by a mean 22% (0.24 eV) in r²SCAN+rVV10, and by up to 2 eV, with a change of sign. It moved 78 plain overlayers' shifts by a mean 4%, and seven of those by 0.05 to 0.5 eV.", "lowest_structure_in_r²SCAN+rVV10": "Back bonds broken in the cell: 15. Added atoms that lie beneath a neighbour: 4. The starting surface's adsorbed O counts among its own atoms, so an O's hop to another site also breaks back bonds. Atoms other than H, N, O, S and halogens that lie over 1.2 Å from the starting places that they best match: 2 Ru (up to 4.5 Å; 2 lifted by over 1.5 Å, and at most 3.1). New bonds among the surface's own atoms: 1 Ru–O.", "reaction_energies_eV (negative is downhill)": [{"reaction": "1/2 Cl₂(g) → Cl(surface)", "mean_from_the_starting_surface": {"r²SCAN+rVV10": -1.45, "RPBE": -0.76, "rev-vdW-DF2": -1.26}, "methods_on_its_sign": "they agree", "mean_from_8_to_12_in_the_cell": {"r²SCAN+rVV10": -0.17, "RPBE": 0.21, "rev-vdW-DF2": -0.02}}, {"reaction": "Cl(g) → Cl(surface)", "mean_from_the_starting_surface": {"r²SCAN+rVV10": -2.76, "RPBE": -2.06, "rev-vdW-DF2": -2.67}, "methods_on_its_sign": "they agree"}, {"reaction": "HCl(g) → Cl(surface) + 1/2 H₂(g)", "mean_from_the_starting_surface": {"r²SCAN+rVV10": -0.49, "RPBE": 0.14, "rev-vdW-DF2": -0.4}, "methods_on_its_sign": "they disagree, though the two with dispersion agree"}], "taking_off_an_atom": {"about": "The energy to take one atom of the surface into the gas, alone or with ligands from within 5 Å. PET-MAD-S ranked up to 12 unlike atoms that have enough within that reach, mostly with only their own and the nearest others, and DFT relaxed what the easiest of those left behind. That had no further search, so each value is an upper bound on its reaction's energy in this cell. A lone atom was taken from a modified site. Bonds and moves are net changes, since a like atom can drop into the hole. Only these products were tried.", "from_this_surface": [{"leaves_as": "RuCl(g)", "its_unpaired_electrons_in_r²SCAN+rVV10": 3, "energy_eV": {"r²SCAN+rVV10": 5.29, "RPBE": 4.21, "rev-vdW-DF2": 5.55}, "methods_on_the_sign": "they agree", "bonds_cut": {"Ru–Ru": 1, "Ru–Cl": 4, "Ru–O": 1}, "net_bonds_gained_by_the_rest": {"Ru–Cl": 1}, "its_ligands": "It had 1 of its 1 ligand already.", "atoms_tried": 11, "largest_move_of_the_rest_Å": 0.54}, {"leaves_as": "RuO₂Cl₂(g)", "its_unpaired_electrons_in_r²SCAN+rVV10": 0, "energy_eV": {"r²SCAN+rVV10": 3.94, "RPBE": 1.14, "rev-vdW-DF2": 3.27}, "methods_on_the_sign": "they agree", "bonds_cut": {"Ru–Ru": 1, "Ru–Cl": 5, "Ru–O": 6}, "net_bonds_gained_by_the_rest": {"Ru–Cl": 3, "Ru–Ru": 1}, "its_ligands": "It had 3 of its 4 ligands, but by the net change it left 1 of those behind, and took 2 from other atoms.", "atoms_tried": 12, "largest_move_of_the_rest_Å": 2.3}, {"leaves_as": "RuOCl₄(g)", "its_unpaired_electrons_in_r²SCAN+rVV10": 0, "energy_eV": {"r²SCAN+rVV10": 3.4, "RPBE": 0.69, "rev-vdW-DF2": 2.83}, "methods_on_the_sign": "they agree", "bonds_cut": {"Ru–Ru": 1, "Ru–Cl": 5, "Ru–O": 3}, "net_bonds_gained_by_the_rest": {"Ru–Ru": 2, "Ru–Cl": 1}, "its_ligands": "It had 5 of its 5 ligands, but by the net change it left 1 of those behind, and took 1 from other atoms.", "atoms_tried": 12, "largest_move_of_the_rest_Å": 1.86, "doubts": ["Some of these results are doubtful; see the notes after them."], "notes_on_the_results": {"doubts": ["It's magnetic in r²SCAN+rVV10 (0.9 μB over all atoms) but hardly or not at all in RPBE, so that may be r²SCAN's known excess of magnetism."]}}], "from_the_starting_surface": [{"leaves_as": "Ru(g)", "its_unpaired_electrons_in_r²SCAN+rVV10": 4, "energy_eV": {"r²SCAN+rVV10": 7.67, "RPBE": 6.69, "rev-vdW-DF2": 8.07}, "methods_on_the_sign": "they agree", "bonds_cut": {"Ru–Ru": 9}, "atoms_tried": 2, "largest_move_of_the_rest_Å": 0.06}]}, "the_modified_layer": {"about": "All in r²SCAN+rVV10, as means over each group. For the surface's own atoms, two numbers are the values before and after the modification. Bonds are judged by distance. A back bond joins two of the starting surface's atoms, other than H and terminal groups, and counts as broken once it's 25% longer or another atom has gone into it. ICOHP (more negative for a stronger covalent bond, and not a bond energy) and the bond order ICOBI come from our DFT code's own, still provisional projection, and compare only between bonds of the same elements. Bader's charges are left out where their basins are in doubt. Löwdin's depend on the projection, and show only trends.", "added_atoms": [{"atoms": "3 Cl, bonded to 1 Ru", "height_over_those_Å": 1.93, "Bader_charge_e": -0.41, "Löwdin_charge_e": -0.29, "Cl–Ru": {"length_Å": 2.284, "ICOHP_eV": -3.66, "ICOBI": 0.64}}, {"atoms": "3 Cl, bonded to 2 Ru", "height_over_those_Å": 0.93, "Bader_charge_e": -0.4, "Löwdin_charge_e": -0.21, "Cl–Ru": {"length_Å": 2.411, "range_Å": [2.32, 2.57], "ICOHP_eV": -2.37, "ICOBI": 0.4}}, {"atoms": "2 Cl, bonded to 3 Ru", "height_over_those_Å": 1.92, "Bader_charge_e": -0.36, "Löwdin_charge_e": -0.13, "Cl–Ru": {"length_Å": 2.435, "range_Å": [2.4, 2.52], "ICOHP_eV": -1.94, "ICOBI": 0.28}}, {"atoms": "2 Cl, bonded to 2 Ru, with at least one of those over 0.6 Å above it", "height_over_those_Å": 0.82, "Bader_charge_e": -0.42, "Löwdin_charge_e": -0.2, "Cl–Ru": {"length_Å": 2.357, "ICOHP_eV": -2.78, "ICOBI": 0.41}}, {"atoms": "1 Cl, bonded to 4 Ru, with at least one of those over 0.6 Å above it", "height_over_those_Å": 1.28, "Bader_charge_e": -0.39, "Löwdin_charge_e": -0.09, "Cl–Ru": {"length_Å": 2.511, "range_Å": [2.38, 2.7], "ICOHP_eV": -1.67, "ICOBI": 0.24}}, {"atoms": "1 Cl, bonded to 3 Ru, with at least one of those over 0.6 Å above it", "height_over_those_Å": 0.98, "Bader_charge_e": -0.38, "Löwdin_charge_e": -0.09, "Cl–Ru": {"length_Å": 2.404, "range_Å": [2.35, 2.43], "ICOHP_eV": -2.26, "ICOBI": 0.33}}], "lowest_and_highest_added_atom_over_the_starting_top_Å": [-0.5, 3.66], "mean_distance_to_the_nearest_like_added_atom_Å": {"Cl": 3.09}, "the_surface's_atoms": [{"atoms": "12 Ru, bonded to 1 Cl of the added atoms", "rise_Å": -0.03, "Bader_charge_e": [0.18, 0.38], "change_of_Löwdin_charge_e": 0.11, "back_bonds_an_atom": {"before": 9.8, "kept": 9.2, "broken": 0.5}, "kept_back_bonds": {"to": "O, Ru", "length_Å": [2.611, 2.608], "ICOHP_eV": [-1.65, -1.64], "ICOBI": [0.345, 0.342]}}, {"atoms": "2 Ru, bonded to 2 Cl of the added atoms", "rise_Å": -0.01, "Bader_charge_e": [0.24, 0.45], "change_of_Löwdin_charge_e": 0.11, "back_bonds_an_atom": {"before": 10.0, "kept": 8.5, "broken": 1.5}, "kept_back_bonds": {"to": "O, Ru", "length_Å": [2.588, 2.625], "ICOHP_eV": [-1.72, -1.61], "ICOBI": [0.347, 0.348]}}, {"atoms": "2 lifted Ru, bonded to 5 Cl of the added atoms", "rise_Å": 3.08, "Bader_charge_e": [0.11, 1.19], "change_of_Löwdin_charge_e": 0.55, "back_bonds_an_atom": {"before": 9.5, "kept": 2.0, "broken": 7.5, "new": {"O": 0.5}}, "kept_back_bonds": {"to": "O, Ru", "length_Å": [2.524, 2.62], "ICOHP_eV": [-1.94, -1.27], "ICOBI": [0.345, 0.34]}}], "broken_back_bonds_in_the_cell": 15}, "levels_eV": {"work_function_before_and_after": {"r²SCAN+rVV10": [5.29, 6.61], "RPBE": [5.0, 6.25], "rev-vdW-DF2": [5.44, 6.49]}, "its_change": {"r²SCAN+rVV10": 1.32, "RPBE": 1.25, "rev-vdW-DF2": 1.05}}, "other_structures": {"others_that_r²SCAN+rVV10_relaxed_to_within_0.01_to_0.2_eV_a_cell": 1, "some_with_other_sites_or_bonds (which needn't be the next lowest)": [{"r²SCAN+rVV10_energy_above_this_one_eV_a_cell": 0.15, "added_atoms": "3 Cl bonded to 2 Ru; 3 Cl bonded to 2 Ru, with at least one of those over 0.6 Å above it; 3 Cl bonded to 3 Ru; 2 Cl bonded to 1 Ru; 1 Cl bonded to 3 Ru, with at least one of those over 0.6 Å above it. Broken bonds of the surface's own: 17. New ones: 1."}]}, "structure": {"about": "Relaxed in r²SCAN+rVV10, in Cartesian Å, and without its 32 deepest atoms.", "cell": [[10.788, 0.0, 0.0], [-5.394, 9.343, 0.0], [0.0, 0.0, 27.0]], "added": ["Cl -1.78 8.74 13.16", "Cl 6.41 4.12 13.15", "Cl 6.45 0.93 12.71", "Cl 3.69 2.54 12.23", "Cl 0.00 7.79 10.68", "Cl 8.08 3.08 10.64", "Cl 5.36 7.79 10.60", "Cl -2.91 9.32 10.40", "Cl 5.44 4.83 10.33", "Cl 0.08 4.61 10.28", "Cl 2.76 9.30 10.23", "Cl 3.18 3.11 9.00"], "others": ["Ru 4.58 0.51 11.41", "Ru 5.88 2.78 11.39", "O 5.48 1.45 9.74", "O 2.67 6.19 9.44", "O -2.68 6.23 9.44", "O 0.01 1.58 9.40", "Ru 4.06 0.83 8.38", "Ru 6.81 0.75 8.36", "Ru -2.69 7.89 8.35", "Ru 4.15 5.39 8.34", "Ru 1.29 5.41 8.33", "Ru -1.29 5.42 8.33", "Ru 2.71 7.83 8.33", "Ru 1.42 0.75 8.33", "Ru 6.69 5.38 8.32", "Ru 9.38 0.74 8.32", "Ru -0.04 3.19 8.31", "Ru 5.40 7.77 8.31", "Ru 0.00 7.82 8.30", "Ru 8.06 3.12 8.27", "Ru 5.41 6.20 6.27", "Ru -4.03 8.57 6.27", "Ru -1.35 8.58 6.27", "Ru 0.00 6.23 6.26", "Ru 1.36 8.57 6.26", "Ru 5.38 1.60 6.26", "Ru -2.69 6.25 6.26", "Ru 8.08 1.55 6.25", "Ru 6.70 3.87 6.25", "Ru 4.04 8.56 6.25", "Ru 0.01 1.56 6.25", "Ru -1.35 3.91 6.24", "Ru 2.70 6.21 6.24", "Ru 1.35 3.88 6.22", "Ru 2.71 1.57 6.21", "Ru 4.05 3.89 6.19"]}, "run_times": ["r²SCAN+rVV10 relaxation of the starting surface in our DFT code, with other functionals' single points (68 atoms): 2,077 s on 16 vCPUs (AMD EPYC).", "r²SCAN+rVV10 relaxations of a gas in our DFT code, with other functionals' single points, 8 runs (1 to 6 atoms): 29 to 3,829 s each on 8 vCPUs (AMD EPYC, Intel Xeon).", "relaxations with the treatment undone, on the learned potential PET-MAD-S (1.6): 39 s on 32 vCPUs (Intel Xeon).", "r²SCAN+rVV10 relaxations of the surfaces that products leave behind, in our DFT code, with other functionals' single points, 2 runs (67 to 75 atoms): 899 to 7,779 s each on 32 vCPUs (AMD EPYC, Intel Xeon).", "basin hopping on the learned potentials PET-MAD-XS and PET-MAD-S (1.6), 2 runs (80 atoms): 1,394 to 1,910 s each on 16 vCPUs (AMD EPYC).", "random changes to structures, with no calculation, 2 runs: 5 s each on 4 vCPUs (Intel Xeon).", "relaxations with a learned potential, and not DFT, 3 runs (80 atoms): 1 to 30 s each on one shared H100.", "r²SCAN+rVV10 relaxations of a coverage's candidates in our DFT code, with other functionals' single points, 2 runs (80 atoms): 2,763 to 10,879 s each on 32 vCPUs (AMD EPYC, Intel Xeon).", "a look for atoms to remove, on the learned potential PET-MAD-S (1.6): 39 s on 32 vCPUs (AMD EPYC 9755)."]}